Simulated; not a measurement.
{"formula": "Ni3TeO6", "space_group": "R3", "property": "each d shell's own U and V, and the gap and moments with them", "method": {"name": "linear response for U and V, starting from the crystal as relaxed in r²SCAN+U (U = 2.4 eV on Ni)", "program": "dft", "settings": {"element": "Ni"}, "run_in": "PBEsol+U+V", "as_run": ["The DFT code calculated U and V by linear response in PBEsol, in the ground state's magnetic order and with no atom moved, and repeated that until they were self-consistent."], "by_quantity": ["band gap, spin moment of Ni: PBEsol with its own U and V"], "in_general": "U, the repulsion within a d shell, and V, that with the ligands' p shells, come from their occupations' response to shifted levels, self-consistently in PBEsol, on the ground state's structure and magnetic order. A U belongs to its functional and orbitals, here the 2+ ions'. Gaps missed measured ones by 0.7 eV on average. A 3d oxide's valence top can be falsely O p, as in LiCoO₂. The DFT code calculates the states, their responses and each U and V. Our own scripts take means, gaps and orbitals' shares from its outputs, and the middle of any V that it gives only as a range.", "caveats": ["U and V are calculated, but the orbitals on which they act were chosen here partly for giving gaps nearer to some measured ones, perhaps including this crystal's."]}, "notes": ["The DFT code calculated U and V by linear response in PBEsol, in the ground state's magnetic order and with no atom moved, and repeated that until they were self-consistent."], "values": {"mean_U_by_linear_response_in_eV": 7.95, "mean_V_to_the_ligands_by_linear_response_in_eV": 0.88, "band_gap_by_PBEsol+U+V_in_eV": 2.15, "largest_moment_of_an_atom_by_PBEsol+U+V_in_μB": 1.7, "d_share_of_the_valence-band_top_by_PBEsol+U+V_in_%": 15}, "structure": {"cell": {"a": 5.117, "c": 13.805}, "sites": [["Ni", "3a", 0, 0, 0], ["Ni", "3a", 0, 0, 0.2026], ["Ni", "3a", 0, 0, 0.4933], ["Te", "3a", 0, 0, 0.694], ["O", "9b", 0.0309, 0.6916, 0.7641], ["O", "9b", 0.0406, 0.3706, 0.2694]], "relaxed_in": "r²SCAN+U (U = 2.4 eV on Ni)", "starting_structure": "a measured one from the Crystallography Open Database"}, "notes_on_the_results": {"notes": ["U: Ni1 7.83, Ni2 8.19 and Ni3 7.82 eV. V: Ni–O 0.90 to 1.18 eV at 2.02 Å and 0.84 eV at 2.17 Å, with 0.68 to 1.00 eV at lengths between.", "Raising the d levels of one Ni atom drives electrons out of its shell at 0.0671 per eV with the potential held, and at 0.0447 once the other electrons have responded, on average over the Ni atoms. U is roughly the difference of those two rates' reciprocals.", "Occupations of the natural d orbitals, out of 1: Ni1, 8.22 electrons, majority 1.00 × 5 and minority 0.99 × 3, 0.13 × 2; Ni2, 8.19 electrons, majority 1.00 × 5 and minority 0.99 × 3, 0.12 × 2; Ni3, 8.21 electrons, majority 1.00 × 5 and minority 0.99 × 3, 0.13 × 2.", "Band gap: U and V give 2.15 eV, the same U alone gives 2.15 eV, and plain PBEsol gives 0.86 eV.", "Moments within atomic spheres, with U and V, with the same U alone and with neither, in turn: Ni1 1.68, 1.71 and 1.42; Ni2 1.70, 1.74 and 1.47; Ni3 1.70, 1.72 and 1.46 μB.", "Within 0.3 eV of the k-mesh's band edges, the valence band is 83% O p and 15% Ni d, and the conduction band 26% O p and 72% other orbitals. Here d is counted on the 2+ ions' orbitals, and the other orbitals are all the rest, such as s bands and the other cations' empty shells. So large a U sinks the filled d levels too far: the top came out mostly O p even in oxides whose real top is a 3d shell's, such as LiCoO₂, so this can't show whether the real top is d or p."]}, "run_times": {"this_calculation": ["PBEsol+U+V self-consistent Hubbard parameters by DFPT with ground states and bands (20 atoms, 16 k-points, 4-point q-mesh, spin-polarised): 3.2 min on 32 vCPUs (AMD EPYC)."]}}